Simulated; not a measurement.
{"material": "amorphous Ga₆₃Sn₃₇ oxide", "family": "amorphous oxide semiconductors", "design": {"base": "Ga", "second": "Sn", "second_percent": 37, "third": null, "third_percent": 0, "fourth": null, "fourth_percent": 0}, "nominal_atomic_percent": {"Ga": 23.46, "O": 62.76, "Sn": 13.78}, "method": "One cell of this glass, which learned potentials quenched from the melt and DFT then relaxed. One cell's values scatter about the glass's. Springs kept the hot anions from pairing. So fast a quench leaves more disorder than a real glass has, and the composition may really crystallise or unmix. VASP then calculated the cells in r²SCAN+rVV10 at one k-point, without spin. A cell counts as relaxed if no force is over 0.15 eV/Å. A learned potential proposes how the ions follow a strain or a field, and directions in which it slides are pinned. That can leave one cell's modulus a fifth too high. The moduli are Voigt's averages, an upper bound. Neighbours are counted within 1.32 times the cation's usual distance to its three nearest anions, and their means are over the cations. The mean bond length averages each kind of bond's median. The formation energy is from the elements' crystals and molecules, whose runs had their own cutoff and k-meshes, with no correction. The electrons' responses are plain r²SCAN's. The spectrum is of independent electrons on a finer mesh, with the empty bands raised by HSE06's shift. Tauc's line is fitted where α is 30,000 to 200,000 per cm, and no gap is given where it ends well below the cells' lowest transitions. The index is at 633 nm, from ε∞ in a finite field, with that spectrum's dispersion.", "check_against_measurements": {"summary": "Against measurements on dense films and bulk glasses of oxides and oxynitrides, this method's mean error, and its root-mean-square error in a change, were: density 1% low and 5% (45 cases); Young's modulus 18% low and 21% (29 cases); index 1% high and 3% (34 cases); dielectric constant κ 3% low and 37% (76 cases); Tauc gap 13% low and 23% (31 cases, and 1 with no value). Over amorphous materials of all sorts, they were 1% high and 2% for 50 bond lengths, and 1% high and 13% for 53 coordination numbers. No formation energy or thermal conductivity was compared.", "properties": {"density": {"bar": "met", "least_change_taken_as_resolved": "12%"}, "Young's modulus": {"bar": "missed, with an error in a change of 21% (23% among films), against a bar of 11% and 64% for predicting no change", "least_change_taken_as_resolved": "26%"}, "refractive index": {"bar": "missed, with an error in a change of 4.1% among films, against a bar of 3.5% and 19% for predicting no change", "least_change_taken_as_resolved": "7%"}, "dielectric constant κ": {"bar": "missed, with an error in a change of 37% (45% among films), against a bar of 15% and 90% for predicting no change", "least_change_taken_as_resolved": "57%"}, "mean bond length": {"bar": "missed, with an error in a change of 2.7% among films, against a bar of 2% and 22% for predicting no change", "least_change_taken_as_resolved": "4%"}, "mean coordination number": {"bar": "missed, with an error in a change of 13% (15% among films), against a bar of 10% and 69% for predicting no change", "least_change_taken_as_resolved": "17%"}}}, "atoms_in_the_cell": {"Ga": 24, "O": 64, "Sn": 14}, "density_g_per_cm3": 5.753, "youngs_modulus_gpa": 123.263, "mean_coordination": 5.132, "mean_bond_length_angstrom": 1.973, "formation_energy_ev_per_atom": -1.868, "bulk_modulus_gpa": 106.788, "shear_modulus_gpa": 47.133, "failures": [], "structure_from_the_learned_potential": {"cubic_cell_side_angstrom": 10.822, "positions_angstrom": {"Ga": [[6.958, 1.468, 2.255], [2.864, 4.241, 10.399], [9.661, 8.753, 5.322], [8.59, 10.391, 10.567], [6.875, 10.327, 7.73], [10.34, 2.83, 6.1], [7.505, 6.944, 0.186], [1.993, 10.552, 3.341], [7.843, 4.84, 2.022], [0.725, 10.729, 6.233], [5.503, 7.971, 5.647], [8.366, 4.032, 8.024], [5.926, 4.038, 10.128], [10.789, 8.878, 0.932], [2.345, 4.913, 7.525], [3.723, 8.661, 0.555], [8.838, 0.527, 4.544], [3.06, 2.011, 5.837], [5.555, 4.718, 6.875], [1.789, 6.837, 1.52], [4.688, 6.677, 9.099], [5.131, 1.647, 8.06], [0.718, 0.69, 1.004], [6.099, 2.232, 5.368]], "O": [[2.47, 1.007, 2.032], [6.321, 6.353, 6.187], [4.449, 5.176, 10.2], [6.462, 7.157, 9.256], [8.256, 6.698, 1.953], [4.717, 10.101, 0.882], [3.726, 8.207, 9.468], [6.812, 3.929, 5.623], [6.445, 5.307, 3.309], [2.843, 0.348, 9.891], [7.214, 1.33, 4.12], [5.253, 10.58, 8.667], [6.478, 1.05, 6.826], [4.149, 6.867, 4.657], [9.654, 10.578, 6.028], [1.459, 10.249, 7.901], [0.039, 4.505, 5.46], [4.817, 2.995, 6.795], [7.862, 2.92, 1.585], [1.893, 8.571, 0.735], [8.845, 4.441, 3.611], [10.783, 7.027, 0.997], [3.87, 8.771, 6.46], [8.76, 9.576, 3.863], [8.723, 8.765, 0.678], [7.472, 10.695, 1.591], [4.326, 2.019, 4.459], [0.586, 2.018, 10.379], [0.763, 9.018, 5.262], [3.693, 6.982, 1.47], [8.86, 2.657, 7.041], [9.835, 8.037, 7.16], [9.339, 6.91, 4.897], [8.647, 5.64, 7.093], [9.514, 4.04, 9.478], [5.218, 1.946, 1.9], [10.166, 1.707, 1.768], [1.576, 6.678, 3.409], [2.432, 3.469, 8.777], [6.602, 4.295, 8.429], [1.449, 3.444, 3.244], [1.647, 5.412, 0.18], [6.093, 7.793, 1.248], [0.75, 1.784, 6.986], [9.991, 4.328, 1.139], [0.462, 10.138, 2.36], [1.915, 0.693, 4.971], [10.046, 1.955, 4.467], [6.253, 8.144, 3.882], [8.259, 1.287, 10.011], [0.705, 5.639, 8.289], [7.023, 5.046, 0.337], [10.543, 10.36, 10.67], [4.064, 5.717, 7.612], [8.053, 9.569, 8.908], [1.764, 6.4, 6.02], [3.716, 4.676, 3.233], [3.249, 2.902, 0.692], [3.367, 1.089, 7.448], [8.955, 6.745, 9.705], [6.917, 8.786, 6.687], [5.298, 2.282, 9.826], [2.518, 3.825, 5.974], [3.196, 9.247, 3.556]], "Sn": [[7.57, 8.768, 2.386], [9.371, 2.608, 0.087], [3.429, 9.812, 8.2], [2.502, 8.034, 4.919], [10.555, 6.217, 6.554], [10.543, 5.638, 10.335], [8.057, 7.633, 8.078], [5.1, 6.704, 2.836], [1.624, 1.507, 8.749], [7.76, 5.571, 4.919], [2.048, 5.002, 4.403], [4.237, 1.068, 0.339], [3.493, 2.758, 2.716], [10.305, 3.291, 2.958]]}}, "structure_relaxed_by_dft": {"cubic_cell_side_angstrom": 10.796, "positions_angstrom": {"Ga": [[6.945, 1.47, 2.234], [2.865, 4.224, 10.371], [9.631, 8.73, 5.296], [8.564, 10.375, 10.529], [6.881, 10.315, 7.706], [10.32, 2.821, 6.083], [7.506, 6.968, 0.181], [1.974, 10.5, 3.34], [7.836, 4.845, 2.006], [0.713, 10.695, 6.233], [5.492, 7.962, 5.64], [8.338, 3.999, 7.988], [5.938, 4.022, 10.131], [10.754, 8.857, 0.933], [2.34, 4.895, 7.512], [3.739, 8.631, 0.583], [8.823, 0.532, 4.523], [3.05, 2.0, 5.834], [5.537, 4.714, 6.863], [1.774, 6.823, 1.518], [4.685, 6.664, 9.094], [5.125, 1.648, 8.046], [0.712, 0.698, 1.026], [6.076, 2.234, 5.347]], "O": [[2.447, 0.994, 2.036], [6.316, 6.35, 6.189], [4.453, 5.16, 10.196], [6.455, 7.161, 9.222], [8.227, 6.716, 1.995], [4.734, 10.084, 0.9], [3.702, 8.187, 9.461], [6.81, 3.921, 5.62], [6.418, 5.28, 3.299], [2.822, 0.338, 9.891], [7.208, 1.351, 4.094], [5.253, 10.542, 8.655], [6.47, 1.06, 6.802], [4.136, 6.824, 4.66], [9.618, 10.55, 6.022], [1.446, 10.198, 7.899], [0.039, 4.496, 5.421], [4.788, 2.993, 6.773], [7.787, 2.932, 1.502], [1.896, 8.582, 0.769], [8.803, 4.396, 3.605], [10.741, 7.005, 0.987], [3.865, 8.758, 6.447], [8.712, 9.557, 3.848], [8.691, 8.729, 0.654], [7.471, 10.673, 1.556], [4.314, 1.997, 4.443], [0.574, 2.035, 10.369], [0.765, 8.995, 5.233], [3.68, 6.931, 1.463], [8.83, 2.606, 7.014], [9.829, 8.02, 7.136], [9.318, 6.886, 4.868], [8.637, 5.617, 7.067], [9.48, 4.03, 9.455], [5.2, 1.939, 1.905], [10.106, 1.709, 1.778], [1.564, 6.66, 3.406], [2.435, 3.436, 8.751], [6.576, 4.271, 8.413], [1.462, 3.448, 3.215], [1.64, 5.398, 0.169], [6.049, 7.789, 1.232], [0.758, 1.78, 6.979], [9.959, 4.334, 1.149], [0.419, 10.108, 2.383], [1.914, 0.68, 4.967], [10.056, 1.94, 4.447], [6.222, 8.129, 3.872], [8.237, 1.298, 9.941], [0.691, 5.607, 8.269], [7.033, 5.083, 0.321], [10.518, 10.353, 10.639], [4.046, 5.718, 7.6], [8.059, 9.543, 8.877], [1.761, 6.392, 6.017], [3.727, 4.66, 3.223], [3.226, 2.883, 0.698], [3.36, 1.068, 7.444], [8.956, 6.742, 9.664], [6.928, 8.777, 6.649], [5.288, 2.272, 9.816], [2.503, 3.814, 5.954], [3.201, 9.196, 3.524]], "Sn": [[7.537, 8.749, 2.372], [9.338, 2.603, 0.082], [3.422, 9.787, 8.195], [2.504, 8.013, 4.916], [10.536, 6.204, 6.531], [10.517, 5.621, 10.298], [8.047, 7.616, 8.045], [5.084, 6.679, 2.831], [1.605, 1.49, 8.749], [7.738, 5.56, 4.898], [2.067, 4.997, 4.391], [4.23, 1.062, 0.343], [3.481, 2.744, 2.712], [10.297, 3.298, 2.958]]}}, "run_times": ["melt and quench on the learned potential PET-MAD-S 1.6 (with VASP's single points, to correct its pressure), 6 runs (102 atoms): 2,735 to 5,084 s each on 16 vCPUs (AMD EPYC, Intel Xeon).", "r²SCAN+rVV10 relaxation in VASP, 6 runs (102 atoms): 702 to 2,853 s each on 16 vCPUs (AMD EPYC, Intel Xeon).", "r²SCAN response to a field in VASP, 4 runs (102 atoms): 2,392 to 3,146 s each on 16 vCPUs (AMD EPYC).", "r²SCAN+rVV10 force constants in VASP, 4 runs (102 atoms): 1,561 to 2,298 s each on 16 vCPUs (AMD EPYC).", "r²SCAN+rVV10 elastic constants in VASP, 6 runs (102 atoms): 1,873 to 3,361 s each on 16 vCPUs (AMD EPYC, Intel Xeon).", "HSE06 levels in VASP, 4 runs (102 atoms): 380 to 494 s each on 16 vCPUs (AMD EPYC, Intel Xeon).", "r²SCAN optical spectrum in VASP, 4 runs (102 atoms): 1,949 to 2,565 s each on 16 vCPUs (AMD EPYC)."]}